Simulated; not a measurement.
{"molecule": "BiO", "what": "The cross section and rate for the ionisation of bismuth monoxide by electrons, with its polarisability, in the gas", "formula": "BiO", "about": "Each species is calculated as one molecule in vacuum, in its lowest form found. Molecules are chosen to fill series, and some have never been made.", "series": ["The ions of MO, in the gas"], "method": {"structure": "The lowest form found of the neutral, a doublet, from starts that the learned potential OrbMol-v2 proposed. It was relaxed in ωB97X-D3(BJ), in PySCF.", "cross_section": "The binary-encounter-Bethe (BEB) model of Kim and Rudd (Phys. Rev. A 50, 3954), a formula with no fitted constant, on the binding and kinetic energies of Hartree–Fock orbitals from PySCF 2.15.1. Those are in def2-TZVP. The level with the largest share (93%) of the orbital that ωB97X-D3(BJ)'s ion lacks is moved to ωB97M-V's vertical ionisation energy, as is any that lies above that, and the others keep Hartree–Fock's energies, which are often too deep. The rates depend strongly on those levels, so they're rougher than the peak. It's the total over all the ions that a collision gives, but leaves out excitation followed by autoionisation. Orbitals of like energies are listed together. Atoms beyond Ne have that basis uncontracted, and SBKJC core potentials, after Huo and Kim (Chem. Phys. Lett. 319, 576). Ionisation from those cores is left out.", "on_G₀W₀'s_levels": "The same sum, on ωB97X-D3(BJ)'s orbitals in that basis, with their binding energies from PySCF's G₀W₀ (density-fitted, by analytic continuation), and with no level moved. Each estimates a band of the photoelectron spectrum, without spin–orbit coupling, though beyond about 20 eV a real band often breaks up into satellites. Levels that DFT puts deeper than 40 eV only keep DFT's energies, and are marked so. A level's make-up is Löwdin's, in the free atoms' orbitals. Each spin has levels of its own, which only roughly stand for the ion's multiplets.", "dipole_and_polarisability": "ωB97M-V without its VV10 term, in PySCF, with all electrons in x2c-TZVPPall and diffuse functions. The polarisability is the electronic part alone, from the dipole in small static fields."}, "checks_against_measurements": ["On 13 measured peak cross sections of main-group molecules (etchants, CO2 and halides of Si, Ga, Ge and Sn), BEB on Hartree–Fock's levels is off by a mean of 1.54 Å² (20.6%), and it misses the limits that were set beforehand (20% in values, 50% in their differences, and 85% of those with the right sign). Its mean signed error is -9.8%, and its largest is 3.71 Å². Its differences between related molecules are 38% off, and 10 of the 11 that are clearly not zero have the right sign. On those 13, BEB on G₀W₀'s levels is off by 22.7%, and misses the limits too. On 7 more (alcohols, oxides of nitrogen and C2H2), which are too few to judge, the two are off by 12.5% and 20.6%, or 16.1% and 19.5% with a rough value for SiMe4.", "The rates, and the cross sections away from the peak, aren't checked.", "On 240 measured photoelectron bands up to 20 eV, of 50 small closed-shell molecules with no metal (matched in order), G₀W₀ is off by a mean of 0.24 eV (1.6%) and at most 1.0 eV, which passes the limit of 3% that was set beforehand. On 58 measured first bands of closed shells, many with heavy atoms, G₀W₀ is off by a mean of 0.15 eV (1.3%) and at most 0.5 eV, which passes the limit of 3% that was set beforehand. Radicals' aren't checked.", "On 16 measured polarisabilities (of hydrides, halides, three metallocenes and OsO4), ωB97M-V is off by a mean of 0.31 Å³ (3.6%), which passes the limit of 6% that was set beforehand, as do its trends. It had no case like this one, so this counts as unchecked."], "vertical_ionisation_energy_eV": {"ωB97M-V": 8.26, "PBE0-D3(BJ)": 8.27, "r²SCAN-D4": 8.24, "B2GP-PLYP-D3(BJ)": 7.93, "CCSD(T)": 7.94}, "Hartree–Fock_orbitals_[binding_eV,kinetic_eV,electrons]": [[8.2, 18.3, 1, "moved to the ionisation energy"], [10.9, 46.4, 2], [11.1, 45.4, 1], [11.4, 42.0, 1], [11.9, 45.3, 1], [13.2, 54.2, 1], [18.5, 22.5, 1], [20.0, 20.2, 1], [32.1, 71.1, 1], [32.9, 73.1, 1], [558.4, 794.8, 2]], "BEB_cross_section_Å²": {"10 eV": 0.255, "12 eV": 0.691, "15 eV": 1.68, "20 eV": 3.01, "30 eV": 4.72, "50 eV": 5.91, "70 eV": 6.06, "100 eV": 5.77, "200 eV": 4.48, "500 eV": 2.59, "1000 eV": 1.56}, "its_peak": {"eV": 66, "Å²": 6.07}, "BEB_rate_coefficient_for_Maxwellian_electrons_m³_per_s": {"kT = 2 eV": {"value": 3.6e-16, "with_the_methods'_highest_and_lowest_ionisation_energies": [3.6e-16, 4.3e-16]}, "kT = 3 eV": {"value": 2.3e-15, "with_the_methods'_highest_and_lowest_ionisation_energies": [2.3e-15, 2.5e-15]}, "kT = 5 eV": {"value": 1.2e-14, "with_the_methods'_highest_and_lowest_ionisation_energies": [1.2e-14, 1.3e-14]}, "kT = 10 eV": {"value": 5.1e-14, "with_the_methods'_highest_and_lowest_ionisation_energies": [5.1e-14, 5.3e-14]}}, "on_G₀W₀'s_levels": {"G₀W₀_levels_[binding_eV,kinetic_eV,electrons,make-up]": [[7.7, 22.8, 1, "78% Bi 6p, 20% O 2p"], [10.0, 46.2, 1, "77% O 2p, 22% Bi 6p"], [10.4, 45.5, 1, "75% O 2p, 24% Bi 6p"], [10.6, 46.6, 1, "76% O 2p, 23% Bi 6p"], [10.9, 47.2, 1, "67% O 2p"], [11.2, 49.5, 2, "74% O 2p"], [17.5, 23.2, 1, "74% Bi 6s"], [18.3, 22.2, 1, "76% Bi 6s"], [26.7, 70.2, 1, "79% O 2s"], [27.2, 71.4, 1, "79% O 2s"], [522.2, 794.0, 2, "100% O 1s", "DFT's"]], "BEB_cross_section_Å²": {"8 eV": 0.0426, "10 eV": 0.353, "12 eV": 0.983, "15 eV": 2.1, "20 eV": 3.56, "30 eV": 5.37, "50 eV": 6.63, "70 eV": 6.76, "100 eV": 6.41, "200 eV": 4.95, "500 eV": 2.85, "1000 eV": 1.71}, "its_peak": {"eV": 64, "Å²": 6.77}, "BEB_rate_coefficient_for_Maxwellian_electrons_m³_per_s": {"kT = 2 eV": 5.1e-16, "kT = 3 eV": 3e-15, "kT = 5 eV": 1.5e-14, "kT = 10 eV": 5.9e-14}, "agreement": "Its first level, at 7.71 eV, is 1% below ωB97M-V's vertical ionisation energy without its spin–orbit shift. Its peak is 12% above that on Hartree–Fock's levels, and its rate at kT = 3 eV is 30% above theirs."}, "in_ωB97M-V": {"dipole_moment_D": 4.27, "mean_polarisability_Å³": 7.33}, "atoms_in_ωB97X-D3(BJ)_Å": "Bi 0.000 0.000 0.000; O 1.493 -0.150 -1.144", "run_times": ["ωB97X-D3(BJ) relaxations of a neutral species, with its vibrations, and its single points in four functionals and with spin–orbit coupling, and its ions at that structure, its Hartree–Fock orbitals and its dipole in small fields, in PySCF (2 atoms): 219 s on 4 vCPUs (AMD EPYC).", "ωB97X-D3(BJ) single points of a neutral and its cation, with the neutral's Hartree–Fock orbitals and G0W0 levels, in PySCF (2 atoms): 22 s on 4 vCPUs (AMD EPYC)."]}